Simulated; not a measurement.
{"formula": "MnNbF6", "space_group": "Fm-3m", "property": "pair of antisites", "of": {"defect": "Mn and Nb on each other's sites", "charge": 0}, "method": {"name": "r²SCAN+U (U = 1.7 eV on Mn) supercell, relaxed in a fixed cell", "program": "dft", "known_error": "It wasn't checked against measurement; in our tests larger cells changed it by up to 0.52 eV, and may change it by more where the two atoms aren't neighbours or leave their sites."}, "notes": ["Two nearby atoms of unlike elements, from among Mn and Nb, were exchanged in an antiferromagnetic supercell of 64 atoms that repeats every 11.6 Å, and all atoms were relaxed in the fixed cell.", "Only the neutral defect was calculated, though in a crystal with a gap a charged one may cost less.", "The remaining notes are on the crystal's structure and ground state.", "r²SCAN+U can choose the wrong magnetic order, or give one to a crystal that really has none."], "caution": "Some of these results are doubtful; see the notes after them.", "structure": {"cell": {"a": 8.183}, "sites": [["Mn", "4a", 0, 0, 0], ["Nb", "4b", 0.5, 0.5, 0.5], ["F", "24e", 0.2576, 0, 0]], "relaxed_in": "r²SCAN+U (U = 1.7 eV on Mn)", "starting_structure": "a calculated one from the Materials Cloud three-dimensional crystals database, as copied in the data set Massive Atomic Diversity"}, "values": {"energy_to_exchange_two_nearby_atoms_eV": 1.95}, "ground_state": {"method": "r²SCAN+U", "program": "dft", "energy_above_hull_meV_per_atom": 7, "magnetic_order": "antiferromagnetic"}, "notes_on_the_results": {"notes": ["Those differ slightly, which adds to the error of any difference between the runs, and can by itself fail a check.", "The cheapest pair is Mn–Nb (4.09 Å), whose exchange takes 1.95 eV.", "The mean distance to the atoms that were nearest to each site goes from 2.11 to 2.01 Å with Nb on Mn's site (6 F, which end at 1.87 to 2.04 Å) and from 1.98 to 2.11 Å with Mn on Nb's site (6 F, which end at 2.02 to 2.32 Å).", "The exchanged atoms' moments: Nb +0.6 μB, against +0.5 on its own site; Mn +4.2 μB, against −4.2 on its own site. Each is counted in a sphere whose size follows the atom's shortest bond, so part of a change can come from that. It has a net moment of 10.07 μB. The crystal's gap in r²SCAN+U is 0.68 eV, and the swap leaves 4.0 empty states in it, about 0.3 eV above the valence band (from 0.0 to 0.5 eV in this cell). Further empty levels lie down to about 0.1 eV under the conduction band.", "With a U, electrons can settle in several states. Those beside the swap weren't fully searched, and no start moved an electron between atoms, so a lower state may have been missed. This cell has ended with little or no gap above its highest filled level, which makes that likelier.", "A learned potential (PET-OMat) finds the crystal itself ready to distort, which may be its own error, so DFT started from the undistorted crystal. Other minima weren't looked for, and one may be lower. Also relaxed: Mn–Nb (4.10 Å), 0.15 eV higher.", "The remaining notes are on the crystal's structure and ground state.", "The crystal lies 7 meV per atom above another structure of this formula, a measured one (COD 1507759) in space group R-3.", "In its magnetic order, a distortion strains the crystal by up to 0.2% and shifts atoms by up to 0.05 Å, which is averaged out in the structure that is given.", "The crystal has moments on Nb, which has no U, and in our tests on such compounds the gap in r²SCAN+U was typically a third of HSE06's."]}, "run_times": {"this_property": ["The learned potential PET-OMat, relaxations of a supercell with an antisite pair (64 atoms, 2 defect positions): 55 s on 16 vCPUs (AMD EPYC).", "r²SCAN+U relaxation in a fixed cell, 4 runs (64 atoms, 2×2×2 k-mesh, spin-polarised): from 35 s (3 steps) to 86 s (13 steps) on 16 vCPUs (AMD EPYC), summing to 4.5 min.", "r²SCAN+U single point, 8 runs (spin-polarised): from 11 s (16 atoms, 300 k-points) to 3.6 min (64 atoms, 75 k-points) on 16 vCPUs (AMD EPYC), summing to 8.5 min.", "r²SCAN+U single point (16 atoms, 32 k-points, spin-polarised): 15 s on 4 vCPUs (Intel Xeon).", "r²SCAN+U single point (64 atoms, 2×2×2 k-mesh, spin-polarised): 70 s on 16 vCPUs (AMD EPYC).", "Together these used 4.0 vCPU-hours.", "Its runs, timed or not, include those on the perfect crystal."]}}